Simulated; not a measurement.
{"formula": "CaMg2As2", "space_group": "P-3m1", "property": "surface energy and band edges", "of": {"face": "(0 0 0 1)", "termination": "Mg, with As at 0.82 Å beneath it as cut"}, "method": {"name": "r²SCAN on a slab, with HSE06 for the band edges that are marked so", "program": "dft", "known_error": "In our tests on ten faces, ionisation energies were on average 0.4 eV off in HSE06 and 0.8 in r²SCAN, and up to 1.1 and 1.7 too low (MgO), and seven faces' affinities 0.3 and 0.4 eV off on average, and up to 0.9 and 1.2; the surface energy is untested."}, "notes": ["The cut breaks 12.2 Mg–As (2.73 Å) bonds per nm², for the two new faces together.", "The slab is bare and stoichiometric. A learned potential (PET-OMat) chose its cut and starting positions, from which r²SCAN relaxed it, with its middle held. A reconstruction may have been missed.", "The remaining notes are on the crystal's structure and ground state.", "The gap in r²SCAN is typically 20 to 30% too narrow, by our tests."], "values": {"surface_energy_J_per_m2": 0.71, "ionisation_energy_eV": 3.77, "electron_affinity_eV": 2.1, "ionisation_energy_hse06_eV": 3.92, "electron_affinity_hse06_eV": 2.02, "gap_at_face_eV": 1.67, "tensile_surface_stress_averaged_over_directions_N_per_m": 0.7, "outer_atoms_move_out_from_slab_middle_A": {"Mg": -0.16}}, "structure": {"cell": {"a": 4.347, "c": 7.117}, "sites": [["Ca", "1a", 0, 0, 0], ["Mg", "2d", "1/3", "2/3", 0.3662], ["As", "2d", "1/3", "2/3", 0.7492]], "relaxed_in": "r²SCAN", "starting_structure": "a measured one from the Crystallography Open Database", "slab": {"atoms": 15, "thickness_A": 21.4, "surface_cell": {"a": 4.35, "b": 4.35, "gamma": 120.0}}}, "ground_state": {"method": "r²SCAN", "program": "dft", "energy_above_hull_meV_per_atom": 0, "magnetic_order": "none"}, "run_times": {"this_property": ["The learned potential PET-OMat, first guess at the structure, which DFT may not use (5 atoms): 11 s on 4 vCPUs (Intel Xeon).", "The learned potential PET-OMat, screening and relaxations of candidate slabs, 3 runs (at most 128 atoms): from 20 s (1 face) to 2.5 min (12 faces) on 16 vCPUs (AMD EPYC), summing to 3.9 min.", "r²SCAN relaxation in a fixed cell, 3 runs (cell with vacuum): from 8 s (10 atoms, 16 k-points, 4 steps) to 39 s (25 atoms, 8 k-points, 5 steps) on 4 vCPUs, summing to 58 s.", "r²SCAN relaxation in a fixed cell, 4 runs (cell with vacuum): from 17 s (30 atoms, 8 k-points, 4 steps) to 59 s (80 atoms, 4 k-points, 5 steps) on 16 vCPUs (AMD EPYC), summing to 2.0 min.", "r²SCAN relaxation in a fixed cell (60 atoms, 4 k-points, cell with vacuum, 4 steps): 4 s on one H100 GPU.", "r²SCAN single point, 12 runs: from 2 s (5 atoms, 100 k-points) to 91 s (60 atoms, 6 k-points, cell with vacuum) on 4 vCPUs, summing to 4.3 min.", "r²SCAN single point, 4 runs (cell with vacuum): from 18 s (40 atoms, 10 k-points) to 39 s (80 atoms, 6 k-points) on 16 vCPUs (AMD EPYC), summing to 1.7 min.", "r²SCAN single point with band energies, 3 runs (cell with vacuum): from 61 s (40 atoms, 10 k-points, bands at 21 k-points) to 2.5 min (35 atoms, 15 k-points, bands at 35 k-points) on 16 vCPUs, summing to 5.2 min.", "r²SCAN single point with band energies, 3 runs: from 5 s (5 atoms, 75 k-points, bands at 1 k-point) to 18 s (15 atoms, 25 k-points, bands at 16 k-points, cell with vacuum) on 4 vCPUs (AMD EPYC), summing to 29 s.", "HSE06 single point with band energies (5 atoms, 108 k-points, bands at 2 k-points): 13 s on 16 vCPUs (AMD EPYC).", "HSE06 single point, 3 runs (cell with vacuum): from 16 s (10 atoms, 9 k-points) to 8.6 min (30 atoms, 6 k-points) on 16 vCPUs (AMD EPYC), summing to 14 min.", "HSE06 single point (60 atoms, 4 k-points, cell with vacuum): 2.3 h on 32 vCPUs (AMD EPYC).", "Together these used 82 vCPU-hours and 4 s of an H100.", "These runs were for 4 cuts of its faces together."]}}